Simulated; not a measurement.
{"formula": "Sr6ZrO8", "space_group": "Fm-3m", "property": "infrared spectrum", "method": {"name": "r²SCAN, from the harmonic vibrations at Γ and the Born charges", "program": "dft", "known_error": "In our tests of r²SCAN on 200 measured infrared and Raman lines of 41 crystals, half of the frequencies were within 1.6% and nine in ten within 7%, soft ones worst, but no intensity was compared with a measurement."}, "notes": ["By symmetry, the optical modes are A1g + Eg + 2T2g, seen in Raman spectra alone; 6T1u, seen in infrared spectra alone; and A2u + Eu + T1g + 3T2u, seen in neither.", "The lines are at their harmonic, transverse frequencies. Stability away from Γ wasn't calculated. Only some are described one by one, mostly the strongest. Intensities are areas, averaged over directions and for a mole of the formula as it's written. A relative one has the largest as 100, and is null where symmetry forbids the line. Only the main shares of the kinetic energy are given. A line with no motion named may still stretch bonds.", "The remaining notes are on the crystal's structure and ground state.", "The gap in r²SCAN is typically 20 to 30% too narrow, by our tests."], "caution": "Some of these results are doubtful; see the notes after them.", "structure": {"cell": {"a": 10.145}, "sites": [["Sr", "24d", 0, 0.25, 0.25], ["Zr", "4a", 0, 0, 0], ["O", "8c", 0.25, 0.25, 0.25], ["O", "24e", 0.211, 0, 0]], "relaxed_in": "r²SCAN", "starting_structure": "a calculated one from the Alexandria database"}, "values": {"infrared_active_lines": 6, "strongest_line_cm-1": 210, "its_intensity_km_per_mol": 3547, "total_intensity_km_per_mol": 10239, "highest_polar_longitudinal_frequency_cm-1": 527, "lines": [{"frequency_cm-1": 70, "symmetry": "T2u", "relative_intensity": null, "raman_active": false, "kinetic_energy": "Sr 99%"}, {"frequency_cm-1": 174, "symmetry": "T1u", "relative_intensity": 10, "raman_active": false, "kinetic_energy": "Sr 92%"}, {"frequency_cm-1": 210, "symmetry": "T1u", "relative_intensity": 100, "raman_active": false, "kinetic_energy": "Sr 56%, O 35%"}, {"frequency_cm-1": 277, "symmetry": "T1u", "relative_intensity": 87, "raman_active": false, "kinetic_energy": "O 88%"}, {"frequency_cm-1": 339, "symmetry": "T1u", "relative_intensity": 85, "raman_active": false, "kinetic_energy": "O 49%, Zr 38%"}, {"frequency_cm-1": 385, "symmetry": "T1u", "relative_intensity": 7, "raman_active": false, "kinetic_energy": "O 99%"}, {"frequency_cm-1": 571, "symmetry": "A1g", "relative_intensity": null, "raman_active": true, "kinetic_energy": "O 100%", "motion": "stretches Zr–O symmetrically"}], "all_absorbing_lines_cm-1": [132, 174, 210, 277, 339, 385], "their_relative_intensities": [0, 10, 100, 87, 85, 7]}, "ground_state": {"method": "r²SCAN", "program": "dft", "energy_above_hull_meV_per_atom": 19, "magnetic_order": "none"}, "notes_on_the_results": {"notes": ["The second strongest line, at 277 cm⁻¹, is 87% as strong as the strongest, so a small error could make them change places.", "The Born charges, as means over directions and each element's atoms, are 2.41 for Sr, 4.53 for Zr and −2.38 for O. A flat surface's strongest phonon polariton, at which the permittivity is −1, lies at 484 cm⁻¹."]}, "run_times": {"this_property": ["r²SCAN DFPT Γ-point phonons, permittivity and Born charges with their ground state (15 atoms, 4×4×4 k-mesh): 3.3 min on 16 vCPUs (Intel Xeon)."]}}